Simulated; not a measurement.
{"material": "amorphous Hf₂Si₂O₅N₂", "defect": "Al in place of Hf", "method": "These results are calculated by density functional theory, in the hybrid HSE06 unless a key names another functional. The film is modelled by 6 periodic cells, with no surface, which were chosen from 12 for a low energy, a wide gap and few dangling bonds. First the learned potential PET-MAD-S 1.6 quenched them from the melt at about 70 K/ps, with springs to keep hot anions from pairing. r²SCAN then aged each by keeping whichever of over 100 local disturbances lowered it, and r²SCAN+rVV10 relaxed it to zero stress. Plain r²SCAN then relaxed its atoms once more. Each site is a random Hf atom of a cell. The film only relaxes about the defect, and isn't melted or annealed with it, so an impurity that was there during growth may be bonded otherwise. Our plane-wave PAW DFT code relaxed each charge at fixed volume and spin, first in r²SCAN (500 eV) from distorted starts and from the neighbouring charges' structures, and then in HSE06 (450 eV) from the best of those, at Γ. Spin–orbit coupling and zero-point motion are left out. Charged cells have Kumagai and Oba's correction, and vertical levels that of Gake et al., both in our own code, with the film's dielectric constants from perturbation theory in r²SCAN, at Γ in one to three of its cells.", "known_error": "In our tests, mostly on vacancies, H and main-group guests in oxides and nitrides, a site's thermodynamic level in HSE06 moved by 0.05 eV in VASP at the same structures (root mean square), by 0.2 in a cell four times as large, and by 0.2 with 60% more starts, which moved a mean of six sites by 0.1. Most hardly moved, and a few by 1 eV or more. Those starts moved HSE06's vertical levels by 0.4 eV, and formation energies in both HSE06 and r²SCAN by 0.2, apart from two sites in Si₃N₄. Where we compared them, HSE06's gaps of such cells lay from about 1.5 eV under measured ones (SiO₂ and AlN) to about 1 over (Nb₂O₅), so whether a level near an edge is in a real film's gap isn't settled.", "check_against_measurements": "We found no measured level of an identified defect in an amorphous nitride. In HSE06, eleven vertical levels in amorphous oxides were 0.9 eV from measured absorption, photoemission and detrapping energies (root mean square), which misses our bar of 0.6, though an absorption also has the attraction that these leave out. The error in a change was 1.2 eV, against 2.1 for predicting none. HSE06's thermodynamic levels in two silicate glasses failed against redox potentials in melts: under 80% of pairs were in order, and changes were worse than predicting none. A melt compensates each charge and these cells don't, and the errors follow the defect's charge, by about 1 eV for each unit.", "definitions": "A level is the Fermi level at which two relaxed charges are equal in energy, whatever barrier lies between them. A vertical level keeps the atoms of its first charge, and has no attraction between electron and hole. Each method's edges are its own highest filled and lowest empty levels of the same cell with nothing added. They can be tail states, and they and the film's own traps can lie on the miscoordinated atoms that a fast quench leaves. U is the level at which a charge gains an electron less that at which it loses one. It is given only at sites where every carrier is on or beside the defect, and the spin on the Al changes in both steps with no bond between anions made or broken, so its mean needn't be the difference of the mean levels. A carrier counts as spread if under about half of it lies in a sphere of 15 atoms' volume. So small a cell can't hold a shallow, hydrogen-like state. A state with no unpaired electron is spin-restricted. Each method has its own state of each charge, which is the lowest that it found, except that one with a spread carrier has to be 0.7 eV lower to count, and one with a carrier trapped elsewhere 0.5 eV. Charges that weren't tried can be lower, as the film itself can trap further carriers. A bond is any contact within 0.45 Å of the covalent radii's sum that no third atom bridges at over 80°. Formation energies have the Fermi level at the method's own valence edge, and exchange atoms with fcc Al and hcp Hf. They leave out what the glass itself gained, where undoing the defect shows a gain. If the Al held all the change, its formal valence would be the charge plus 4. An atom's spin or share is that in its Voronoi cell.", "charges_tried": ["0", "−1"], "site": "6 of 6", "place_angstrom": [10.64, 4.67, 10.72], "bonds_of_the_Hf_that_was_there_in_r2scan": "N at 1.96, O at 2.08, O at 2.11, O at 2.22, O at 2.24, N at 2.34, O at 2.43 Å", "the_host_cells_atoms_by_number_of_bonds_in_r2scan": {"Hf": {"5": 5, "6": 11, "7": 4}, "N": {"3": 12, "4": 8}, "O": {"2": 18, "3": 31, "4": 1}, "Si": {"4": 18, "5": 2}}, "structure_before_relaxing_made_from_the_r2scan_host": {"lattice_angstrom": [[11.024, -0.077, -0.093], [-0.079, 11.324, 0.432], [-0.09, 0.417, 10.899]], "positions_angstrom": {"Hf1": [6.09, 1.53, 8.98], "Hf2": [8.43, 10.49, 3.09], "Hf3": [1.58, 3.59, 2.9], "Hf4": [5.06, 10.51, 1.46], "Hf5": [4.3, 9.34, 9.01], "Hf6": [10.62, 0.95, 1.78], "Hf7": [9.83, 2.17, 5.11], "Hf8": [8.04, 10.81, 10.85], "Hf9": [9.04, 4.27, 2.69], "Hf10": [8.97, 3.08, 8.25], "Hf11": [4.2, 6.08, 1.06], "Hf12": [1.22, 7.35, 8.74], "Hf13": [5.39, 2.86, 1.69], "Hf14": [4.66, 0.62, 5.71], "Hf15": [7.58, 7.58, 1.77], "Hf16": [5.88, 6.02, 4.32], "Hf17": [6.83, 9.03, 6.54], "Hf18": [0.62, 0.16, 7.28], "Hf19": [3.32, 4.26, 9.53], "N20": [4.47, 4.18, 0.36], "N21": [9.35, 8.42, 0.52], "N22": [6.38, 4.64, 5.89], "N23": [2.34, 3.89, 4.8], "N24": [6.11, 8.58, 8.34], "N25": [2.77, 8.55, 7.94], "N26": [10.35, 4.59, 8.78], "N27": [3.22, 1.87, 6.71], "N28": [10.28, 10.21, 2.36], "N29": [0.1, 7.03, 10.56], "N30": [4.55, 11.36, 8.29], "N31": [3.53, 11.46, 4.35], "N32": [8.59, 0.63, 0.89], "N33": [2.95, 11.33, 1.57], "N34": [6.99, 7.4, 5.27], "N35": [7.08, 9.57, 1.71], "N36": [0.62, 6.29, 7.1], "N37": [1.99, 0.59, 9.16], "N38": [8.11, 6.02, 3.23], "N39": [8.09, 1.12, 8.86], "O40": [8.86, 3.36, 10.31], "O41": [8.59, 8.53, 3.56], "O42": [5.82, 3.94, 3.45], "O43": [9.76, 11.42, 6.86], "O44": [5.31, 10.02, 5.45], "O45": [4.89, 7.45, 10.23], "O46": [0.99, 9.53, 0.45], "O47": [0.25, 1.16, 10.98], "O48": [2.34, 5.95, 9.48], "O49": [0.98, 5.07, 1.56], "O50": [7.14, -0.26, 6.49], "O51": [7.63, 3.17, 1.69], "O52": [4.08, 6.22, 5.09], "O53": [8.42, 1.95, 6.56], "O54": [4.57, 9.25, 2.95], "O55": [1.57, 3.82, 7.44], "O56": [10.68, 3.61, 3.78], "O57": [8.69, 10.21, 8.87], "O58": [9.91, 6.76, 5.06], "O59": [10.83, 1.75, 8.39], "O60": [9.41, 0.84, 3.57], "O61": [9.27, 7.57, 8.9], "O62": [6.63, 5.94, 8.47], "O63": [1.45, 6.4, 4.51], "O64": [0.75, 8.58, 5.9], "O65": [3.11, 8.83, 5.13], "O66": [4.48, 4.62, 7.97], "O67": [5.93, 1.95, 5.16], "O68": [1.47, 3.31, 10.19], "O69": [11.08, 9.4, 8.26], "O70": [7.42, 7.37, 10.6], "O71": [0.76, 1.85, 5.85], "O72": [6.83, 3.38, 8.17], "O73": [10.47, 2.99, 1.45], "O74": [3.44, 2.48, 2.37], "O75": [6.36, 2.54, 10.73], "O76": [8.83, 8.86, 6.69], "O77": [1.34, 1.47, 2.88], "O78": [6.04, 11.15, 10.55], "O79": [9.16, 5.91, 11.56], "O80": [8.17, 3.26, 4.29], "O81": [3.55, 10.05, 10.79], "O82": [10.08, 3.82, 6.45], "O83": [5.72, 6.71, 2.21], "O84": [4.07, 2.23, 9.29], "O85": [0.35, 7.68, 2.18], "O86": [5.6, 0.86, 1.91], "O87": [3.16, 5.25, 2.84], "O88": [2.58, 7.16, 0.89], "O89": [2.0, 10.73, 6.64], "Si90": [8.4, 0.37, 7.3], "Si91": [9.38, 7.33, 10.55], "Si92": [3.4, 1.16, 8.24], "Si93": [4.08, 9.84, 4.34], "Si94": [0.16, 4.71, 7.44], "Si95": [0.42, 7.02, 5.6], "Si96": [2.19, 9.13, 6.43], "Si97": [6.04, 4.7, 7.55], "Si98": [2.03, 2.91, 6.14], "Si99": [2.28, 10.51, 0.27], "Si100": [2.82, 5.51, 4.44], "Si101": [0.88, 1.87, 9.71], "Si102": [1.08, 6.67, 1.13], "Si103": [9.5, 8.98, 8.13], "Si104": [6.31, 7.25, 9.37], "Si105": [10.78, 8.97, 1.37], "Si106": [2.92, 0.9, 2.57], "Si107": [7.98, 2.14, 0.44], "Si108": [8.48, 7.16, 4.46], "Si109": [6.6, 3.36, 4.82], "Al110": [10.64, 4.67, 10.72]}}, "gap_in_hse06_ev": 4.27, "gap_in_r2scan_ev": 3.34, "levels": [{"charges": "0/−1", "above_valence_edge_in_hse06_ev": 0.97, "below_conduction_edge_in_hse06_ev": 3.3, "above_valence_edge_in_r2scan_ev": 0.38, "notes_on_hse06": ["Here the spin changes on the atoms beside the Al, and hardly on the Al itself."]}], "vertical_levels": [{"from_charge": "0", "to_charge": "−1", "above_valence_edge_in_hse06_ev": 2.38, "below_conduction_edge_in_hse06_ev": 1.9}], "states_in_hse06": [{"charge": "0", "unpaired_electrons": 1, "carriers": "on or beside the defect", "lowest_of_the_charges_tried_at_fermi_levels": "below 0.97 eV", "formation_energy_in_r2scan_ev": 3.29, "bonds_of_the_added_Al": "O at 1.80, O at 1.81, N at 1.87, O at 2.01, O at 2.05 Å", "atoms_with_most_spin": [{"atom": "N26", "spin": 0.82, "from_the_added_atom_angstrom": 1.9, "bonds": "Si at 1.72, Al at 1.87, Hf at 2.35 Å"}], "unpaired_electrons_tried_in_either_method": [1], "starts": {"HSE06": 5, "r²SCAN": 9}, "largest_force_ev_per_angstrom": 0.025, "relaxed_positions_of_atoms_that_moved_over_0.15_angstrom": {"N26": [10.67, 4.45, 9.1], "N29": [0.25, 7.34, 10.48], "N36": [0.48, 6.29, 7.25], "O48": [2.49, 5.98, 9.47], "O49": [0.86, 5.03, 1.33], "O63": [1.4, 6.29, 4.65], "O68": [1.69, 3.2, 10.08], "O70": [7.23, 7.41, 10.69], "O79": [9.26, 5.96, 11.37], "O82": [10.06, 3.84, 6.68], "O87": [2.98, 5.21, 2.79], "Si91": [9.58, 7.38, 10.51], "Si94": [0.24, 4.68, 7.58], "Al110": [10.37, 4.61, 10.94]}}, {"charge": "−1", "unpaired_electrons": 0, "lowest_of_the_charges_tried_at_fermi_levels": "above 0.97 eV", "formation_energy_in_r2scan_ev": 3.68, "correction_included_in_hse06_ev": 0.41, "bonds_of_the_added_Al": "N at 1.76, O at 1.78, O at 1.79, O at 1.81 Å", "unpaired_electrons_tried_in_either_method": [0], "starts": {"HSE06": 1, "r²SCAN": 9}, "largest_force_ev_per_angstrom": 0.016, "relaxed_positions_of_atoms_that_moved_over_0.15_angstrom": {"Hf6": [10.52, 1.07, 1.7], "N26": [10.41, 4.39, 8.99], "N28": [10.22, 10.32, 2.24], "N29": [0.31, 7.3, 10.63], "N36": [0.5, 6.27, 7.26], "O40": [8.51, 3.44, 10.25], "O45": [4.74, 7.46, 10.16], "O49": [0.83, 5.19, 1.83], "O63": [1.47, 6.35, 4.67], "O68": [1.76, 3.16, 10.09], "O70": [7.16, 7.45, 10.68], "O73": [10.26, 3.13, 1.26], "O75": [6.21, 2.46, 10.77], "O79": [9.19, 5.99, 11.35], "O88": [2.61, 7.15, 1.14], "Si91": [9.66, 7.38, 10.55], "Si94": [0.13, 4.67, 7.62], "Si107": [7.82, 2.15, 0.46], "Al110": [9.91, 4.51, 10.67]}}]}